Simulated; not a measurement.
{"material": "amorphous Sn₄₉Zn₂₆Al₁₈In₇ oxide", "nominal_atomic_percent": {"Al": 6.88, "In": 2.68, "O": 61.76, "Sn": 18.74, "Zn": 9.94}, "how_its_cells_were_made": "The learned potential PET-MAD-S 1.6 cooled 6 melts of about 101 atoms (starting temperature 3200 to 3900 K) at 70 to 86 K/ps, with its pressure corrected to DFT's, to 45% of their starting temperature, and then to 300 K in a few ps. VASP, in r²SCAN+rVV10 without spin, then relaxed each glass's atoms and volume at 0 K. Springs kept the hot anions from pairing. So fast a quench leaves more disorder than a real glass has, and the composition may really crystallise or unmix.", "cell": "Number 2 of 6. One cell's values scatter about the glass's.", "atoms_in_the_cell": {"Al": 7, "In": 3, "O": 63, "Sn": 19, "Zn": 10}, "structure": {"method": "A learned potential's quench, last relaxed in r²SCAN+rVV10 by our DFT code.", "cubic_cell_side_angstrom": 10.785, "positions_angstrom": {"Al": [[10.51, 3.95, 4.29], [4.85, 4.52, 1.05], [10.33, 8.44, 4.63], [10.32, 10.07, 2.29], [10.59, 8.71, 10.19], [7.51, 5.27, 9.68], [9.02, 0.82, 4.24]], "In": [[1.83, 5.69, 10.22], [1.21, 0.98, 4.49], [3.22, 7.83, 1.18]], "O": [[2.33, 1.66, 0.48], [8.68, 5.25, 8.17], [7.71, 7.98, 7.36], [2.03, 6.67, 2.4], [2.67, 9.71, 0.42], [6.53, 4.6, 0.47], [8.88, 7.36, 4.91], [7.29, 10.33, 0.37], [10.38, 8.31, 2.73], [6.17, 10.51, 3.83], [8.94, 4.57, 5.12], [0.78, 7.4, 0.19], [6.51, 5.54, 5.63], [4.7, 6.22, 1.56], [6.2, 4.51, 8.66], [6.65, 6.82, 10.06], [6.89, 4.73, 3.07], [3.67, 9.2, 2.74], [9.17, 7.75, 9.99], [5.38, 1.26, 7.1], [2.62, 2.41, 5.76], [4.71, 9.74, 6.02], [8.33, 2.19, 8.96], [5.01, 0.54, 1.33], [3.51, 4.84, 7.47], [1.21, 7.87, 5.07], [3.24, 0.97, 3.71], [0.78, 4.63, 0.86], [5.38, 1.91, 9.77], [0.87, 0.57, 2.32], [9.83, 3.36, 2.53], [10.19, 8.79, 6.46], [10.19, 10.1, 0.46], [8.52, 10.29, 8.8], [8.91, 4.52, 10.51], [3.43, 7.03, 9.96], [1.85, 10.71, 6.22], [10.4, 10.26, 4.28], [4.11, 7.25, 4.73], [1.02, 4.68, 5.62], [7.76, 2.05, 0.96], [10.21, 2.12, 4.82], [3.78, 4.44, 10.38], [3.4, 10.41, 8.49], [1.49, 3.08, 3.34], [10.42, 2.12, 10.55], [2.69, 7.77, 7.43], [8.24, 0.41, 5.81], [8.75, 0.07, 2.63], [7.48, 2.91, 6.6], [5.7, 9.3, 9.18], [0.71, 9.52, 8.91], [0.85, 4.73, 8.73], [7.61, 1.97, 3.77], [5.29, 2.76, 4.86], [6.37, 7.66, 3.07], [10.72, 2.67, 7.53], [0.1, 5.6, 3.62], [5.25, 6.98, 7.61], [2.6, 2.22, 8.38], [3.57, 4.94, 4.4], [8.74, 6.07, 1.76], [4.29, 3.3, 2.09]], "Sn": [[6.87, 0.65, 2.15], [1.24, 8.96, 7.01], [7.07, 3.71, 4.8], [3.1, 0.22, 1.87], [1.78, 3.71, 7.19], [7.55, 8.55, 9.31], [9.94, 3.62, 9.09], [6.44, 2.54, 8.25], [8.16, 3.98, 1.57], [3.42, 0.96, 7.0], [10.77, 6.46, 1.83], [3.55, 2.99, 3.89], [0.71, 2.65, 1.48], [5.03, 8.92, 4.15], [8.82, 0.73, 10.42], [4.38, 8.77, 7.76], [8.26, 6.21, 6.45], [1.94, 6.18, 4.37], [4.59, 5.71, 8.96]], "Zn": [[9.2, 1.99, 6.64], [5.49, 0.06, 10.28], [6.58, 6.9, 1.22], [4.58, 5.85, 6.09], [8.61, 9.7, 6.9], [3.58, 2.51, 10.05], [8.0, 6.55, 3.48], [6.25, 0.93, 5.37], [5.1, 6.0, 3.47], [1.93, 10.77, 9.78]]}}, "density": {"method": "The volume that VASP's r²SCAN+rVV10 gave after the learned potential's quench.", "known_error": "It was 4% from the measured density (root mean square) in 45 oxide glasses and dense films.", "g_per_cm3": 5.89}, "thermal_conductivity": {"method": "Calculated by the harmonic theory of Allen and Feldman, in r²SCAN+rVV10 without spin, by our plane-wave PAW DFT code. That relaxed the cell's atoms again at its volume, to 0.003 eV/Å, and found its force constants by perturbation theory, at 500 eV and Γ. They were interpolated to 4×4×4 wavevectors, with the long-ranged forces of the Born charges. A mode's diffusivity sums its couplings to the others by the heat flux, and we gave that sum's delta function a Gaussian's standard deviation of 1.1 meV, which is four spacings of the lower half of the modes. The modes have Bose–Einstein statistics, and the structure is frozen at every temperature. Anharmonicity, the long free paths of sound waves, any electrons' heat and a film's interfaces are left out.", "known_error": "It usually reads low, and it failed its check on films. For about 55 bulk oxide glasses at room temperature, it gave a median 0.8 of the measured value, and 0.65 to 1.1 for eight in ten. About a quarter of those were measured as diffusivities, which we multiplied by our own heat capacities. For 19 oxide and nitride films the median was 0.8 too, but that range was 0.5 to 1.6, and it predicted the changes between one laboratory's films no better than assuming none. In–Zn and In–Ga–Zn oxides read 0.45 to 0.75, and no oxide of Hf or Zr could be checked. Other temperatures are nearly unchecked, and the cold values can be much lower still, as Si₃N₄'s was at 100 K.", "at_300_k_w_per_m_k": 0.802, "along_x_y_and_z_at_300_k_w_per_m_k": [0.769, 0.804, 0.835], "by_temperature_w_per_m_k": {"100 K": 0.417, "150 K": 0.564, "200 K": 0.67, "250 K": 0.747, "300 K": 0.802, "400 K": 0.872, "500 K": 0.91, "600 K": 0.933}}, "dielectric_response": {"method": "Perturbation theory in r²SCAN+rVV10 by our DFT code, on a shifted 2×2×2 mesh, with the ions' part from the harmonic modes at Γ. One soft mode can dominate that part in a cell.", "known_error": "These weren't themselves checked against measurements. In 356 oxide cells both constants were a median 2% above those of a method in VASP, whose static constant erred by about 25% against measured oxides. That one was 1.6 to 1.8 times too high for five of nine films with much La or Zr, and only 0.4 to 0.6 of the four highest measured constants, those of Nb₂O₅, SrTa₂O₆, LaLuO₃ and a bismuth borate.", "electronic_dielectric_constant": 3.99, "static_dielectric_constant": 14.0, "mean_born_charges_e": {"Al": 2.93, "In": 3.26, "O": -2.04, "Sn": 4.03, "Zn": 2.18}}, "run_times": ["r²SCAN+rVV10 relaxation, perturbation theory with a field and Allen–Feldman sums in our DFT code (102 atoms): 532 s on 16 vCPUs (AMD EPYC)."]}